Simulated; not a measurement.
{"formula": "Ba4PtI4", "space_group": "C2/m", "property": "relaxed structure and formation energy", "method": {"name": "r²SCAN+rVV10", "program": "our DFT code"}, "notes": ["The values with spin–orbit coupling rest on a further run, with no atom moved and the spins started along c. All the others leave it out. In our tests on six compounds, our DFT code and VASP differed by 0.01 eV per atom on average in the coupling's effect on the formation energy.", "In our tests the cohesive energies of 22 transition metals missed by 0.4 eV per atom on average, and a compound carries its elements' errors in proportion.", "A label such as Ba1 counts that element's sites, in the structure's order.", "The formation energy is relative to bcc Ba, fcc Pt and solid I₂.", "Its gap is called direct or indirect in the zone of the magnetic cell, which is twice as large as the crystal's primitive cell and folds its bands.", "r²SCAN+rVV10 can choose the wrong magnetic order, or give one to a crystal that really has none."], "values": {"formation_energy_eV_per_atom": -1.611, "cohesive_energy_eV_per_atom": 3.93, "band_gap_eV": 0.19, "gap_is_direct": false, "least_direct_gap_eV": 0.31, "density_g_per_cm3": 5.18, "volume_Å3_per_atom": 44.56, "magnetic_order": "antiferromagnetic", "kind_of_order_is_decided_in_this_method": true, "net_moment_μB_per_formula_unit": 0.0, "formation_energy_with_spin_orbit_eV_per_atom": -1.589, "band_gap_with_spin_orbit_eV": 0.18, "dimensions_of_bonding": 3, "is_polar": false, "nearest_neighbours_Å": {"Ba–Pt": 2.92, "Ba–I": 3.5}, "neighbours": {"Ba1": "1 Pt at 2.92 Å and 5 I (2 at 3.50, 2 at 3.53 and 1 at 3.60 Å)", "Ba2": "2 Pt at 3.29 Å and 4 I (1 at 3.50, 1 at 3.55 and 2 at 3.67 Å)", "Pt": "6 Ba (2 at 2.92 and 4 at 3.29 Å, the nearest two 180° apart) [octahedron, uneven bonds, angles 86 to 94°]", "I1": "5 Ba (2 at 3.53, 1 at 3.55 and 2 at 3.67 Å)", "I2": "4 Ba (3 at 3.50 and 1 at 3.60 Å)"}, "energy_above_hull_meV_per_atom": null}, "structure": {"cell": {"a": 16.908, "b": 4.811, "c": 11.366, "beta": 119.81}, "sites": [["Ba", "4i", 0.168, 0, 0.262], ["Ba", "4i", 0.4202, 0, 0.1095], ["Pt", "2a", 0, 0, 0], ["I", "4i", 0.2068, 0, 0.8046], ["I", "4i", 0.3871, 0, 0.5666]], "relaxed_in": "r²SCAN+rVV10", "before_relaxation": {"source": "a calculated one from the Alexandria database", "space_group": "C2/m", "cell": {"a": 17.403, "b": 4.815, "c": 12.137, "beta": 121.59}, "sites": [["Ba", "4i", 0.1769, 0, 0.2622], ["Ba", "4i", 0.4236, 0, 0.1012], ["Pt", "2a", 0, 0, 0], ["I", "4i", 0.2034, 0, 0.8106], ["I", "4i", 0.3823, 0, 0.5814]]}}, "notes_on_the_results": {"notes": ["A learned potential took the first steps in at least one of the crystal's relaxations, and DFT finished the one that gave this structure. No distortion of lower symmetry was looked for, except any that an order of spins or orbitals brings, so the crystal may be unstable against one.", "The energy above the hull has no value, since the competing phases weren't searched for spins that no one atom holds, which could lower them too. Nor were the elements, so the formation energy may be too low. The crystal's state without spin lies at least 25 meV per atom above the hull, by our list of measured and predicted phases in the same method, and perhaps much more.", "Through its 5 I, Ba1 shares edges with 5 Ba, and corners with 7 Ba (Ba–I–Ba 77 to 177°). Through its 4 I, Ba2 shares edges with 3 Ba, and corners with 9 Ba (Ba–I–Ba 77 to 177°). That count leaves out Pt.", "The spin density's absolute value adds up to 1.22 μB per formula unit, and the moments within atomic spheres, without their signs, to 0.15. Before it's relaxed, this state lies 3.8 meV per atom below the one without spin, and 3.9 on a finer k-mesh. DFT often gives a crystal a spread spin that the real one lacks, so that spin, and any gap that it opens, may not be real.", "Spin–orbit coupling changes the gap by at most a third, and on average narrows the direct gaps by under a third of the least one, so the bands are taken not to be inverted by it.", "Another pattern of the spins is too close in energy to rank, so the pattern is in doubt, and with it the bands near the Fermi level."], "on_the_method": {"known_error": "On compounds with a large volume per atom in our tests, it missed measured formation enthalpies by 0.06 eV per atom and volumes by 1.7% on average. Its competing phases and elements may have used any of our builds. Put on one zero, their energies agreed within 0.13 meV per atom in nine of ten, but about one magnetic run in fifty ended in another state."}}, "run_times": {"relaxation_and_ground_state": ["The learned potential PET-MAD, first guess at the structure, which DFT may not use (9 atoms): 10 s on 4 vCPUs (AMD EPYC).", "Our DFT code, r²SCAN+rVV10 single point, 2 runs (9 atoms, spin-polarised): 11 s (24 k-points) and 13 s (30 k-points) on 4 vCPUs (AMD EPYC).", "Our DFT code, r²SCAN+rVV10 single point, 11 runs: from 4 s (9 atoms, 108 k-points, light settings) to 64 s (18 atoms, 60 k-points, spin-polarised, light settings) on 16 vCPUs, summing to 2.4 min.", "Our DFT code, r²SCAN+rVV10 relaxation, 4 runs (9 atoms): from 6 s (24 k-points, 6 steps) to 28 s (108 k-points, 7 steps) on 16 vCPUs, summing to 54 s.", "Our DFT code, r²SCAN+rVV10 single point, 2 runs (18 atoms, spin-polarised): 5.4 min (144 k-points) and 12 min (270 k-points) on 16 vCPUs (Intel Xeon).", "Our DFT code, r²SCAN+rVV10 single point, 17 runs: from 22 s (9 atoms, 72 k-points, light settings) to 3.9 min (18 atoms, 36 k-points, spin-polarised, light settings) on 4 vCPUs (Intel Xeon), summing to 29 min.", "Our DFT code, r²SCAN+rVV10 relaxation (18 atoms, 144 k-points, spin-polarised, 4 steps): 12 min on 16 vCPUs (Intel Xeon).", "Our DFT code, r²SCAN+rVV10 single point with band energies, 4 runs (18 atoms, 144 k-points, spin-polarised): from 83 s (bands at 30 k-points) to 6.3 min (bands at 83 k-points) on 16 vCPUs (Intel Xeon), summing to 13 min.", "Our DFT code, r²SCAN+rVV10 single point with band energies (18 atoms, 18 k-points, bands at 12 k-points, spin-polarised): 2.2 min on 4 vCPUs (Intel Xeon).", "Our DFT code, r²SCAN+rVV10+SOC single point with band energies, 2 runs (18 atoms, 18 k-points): 17 min (bands at 12 k-points) and 2.1 h (with a search for the band edges over many further k-points) on 16 vCPUs (Intel Xeon).", "Together these used 52 vCPU-hours."]}}